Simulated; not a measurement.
{"step": "CH2CHCH2* → CH2CHCH* + H*", "face": "Ir(100)", "about": "Part of a network of reactions for the thermal atomic layer deposition of Ir on itself. The slab was cut from the crystal at rev-vdW-DF2's lattice (a = 3.859 Å), and is 7.7 Å thick, with its lowest 60% of atoms held. In rev-vdW-DF2 its surface energy is 22% above that of the lowest face that was tried, (111). In rev-vdW-DF2's tests of this slab with Cl, CO and an adatom, a finer k-mesh than the energies' moved an energy of adsorption by up to 0.009 eV (0.5%), a wider cell (where the site was the same) by 0.02 eV (0.9%), and more held layers by 0.06 eV (3.3%), where the percentages are of those energies' mean size. This face is as it was cut. A real clean Ir(100) takes on a denser, nearly hexagonal top layer, which many adsorbates undo, and which wasn't calculated.", "method": "Plane-wave PAW DFT in our DFT code. rev-vdW-DF2 made the structures and vibrations, from starts that learned potentials proposed, and r²SCAN+rVV10, optB88-vdW and RPBE are single points on those structures. optB88-vdW is close kin to rev-vdW-DF2, so their agreement shows little, and RPBE has no dispersion, so it binds large fragments too weakly. A star marks what is adsorbed. Each fragment is alone in its cell on a clean face, where a film that grows is crowded and rough. Energies are electronic, with no zero-point energy unless they say so. The slab is Ir80, with its lowest 48 atoms held, in a cell of 1.19 nm² by 22.5 Å, with a dipole correction. Its k-mesh is 2×2 shifted for structures and 3×3 shifted for energies, which are extrapolated from a Gaussian smearing of 0.2 eV. Each energy had a search for lower electronic states. rev-vdW-DF2's also tested for a magnet, and the other methods have spin only where it found one. Wavenumbers are with the slab held still, so by the reduced mass the stretch of a bond to one of its atoms is too low, by up to about half where that atom is much the lighter. Reactants and products are each at their lowest found, and apart, from runs that aren't among those timed here. Atoms count as bonded within 1.22 times the sum of their covalent radii plus 0.1 Å, and hollows of different stacking aren't told apart.", "search": "The learned potential PET-MAD began 18 scans and 40 guesses with the bonds half made, and refined the lowest, which it also tried at 24 other places. Another learned potential climbed from 32 copies of the lowest tops. DFT tried 4 of the lowest paths, and a lower one may exist. Moves between sites and conformers are taken to be faster than the step. One calculator jumped between all these structures, which is the likely cause of any warning on its trajectory's energy.", "known_errors": ["Against 15 barriers of small molecules on Ru, Rh, Ir and NiAl, derived from measurements (three are those of functionals that match molecular beams, one of them RPBE), the mean absolute error was 0.41 eV (46% of the mean size) in rev-vdW-DF2, 0.50 (55%) in r²SCAN+rVV10, 0.35 (39%) in optB88-vdW and 0.16 (18%) in RPBE. On average rev-vdW-DF2 put the 7 from the gas 0.56 eV (77%) too low, the 5 splittings on the surface 0.29 eV (31%) too low and the 3 recombinations 0.28 eV (22%) too high. In rev-vdW-DF2, 29 differences between them of over 0.2 eV (0.87 on average) were 58% off, and 86% had the right sign. So rev-vdW-DF2 missed our pass mark (0.2 eV and 25%, with differences under 50% off and 85% right in sign). RPBE met it. Trends between faces are barely tested. No measured case had a halogen, a precursor or a large ligand, or was on Mo or a silicide.", "A random 162 steps were searched again on PET-MAD alone, about three times as hard and from another seed. In rev-vdW-DF2 its top was over 0.1 eV lower (about 14% of a typical barrier) in 24, and that much higher in 11. Only 10 of the lower ones were converged saddles that lead to the products, and those were at most 0.5 eV lower.", "As a test of the program alone, VASP made r²SCAN+rVV10 single points on the same structures for 1099 steps of smaller fragments without spin. Its barriers differed from our DFT code's by a mean 0.004 eV (0.6% of their mean size), and by at most 0.03."], "outcome": "The top is a saddle that was converged on DFT's forces, with a negative curvature along its mode. DFT relaxations from its two sides gave the structures before and after it. Those could stop at 0.05 eV/Å, so either may be a shelf and no true minimum.", "top_above_the_reactants_eV": {"rev-vdW-DF2": 0.31, "r²SCAN+rVV10": 0.23, "optB88-vdW": 0.39, "RPBE": 0.38, "range": "0.16 eV, 49% of their mean size (0.16 eV without RPBE)"}, "reaction_energy_eV": {"rev-vdW-DF2": -0.36, "r²SCAN+rVV10": -0.56, "optB88-vdW": -0.23, "RPBE": -0.2, "range": "0.36 eV, 107% of their mean size (0.33 eV without RPBE)", "signs": "agree"}, "rates": {"about": "By transition-state theory, at kT/h over the highest in free energy of the top and the two sides, with no tunnelling, diffusion or count of equivalent paths. Where two fragments meet, a constant is per site, and is to be multiplied by both coverages. The adsorbate's atoms vibrate harmonically on a rigid slab, with imaginary modes and those under 50 cm⁻¹ raised to that, which understates the entropy of what is loosely bound.", "°C": [200, 300, 400], "forward": {"rev-vdW-DF2_zero_point_change_to_the_top_eV": -0.13, "rev-vdW-DF2_prefactor_over_the_top_at_300_°C_per_s": "7.7e+12", "log10_rate_constant_per_s": {"rev-vdW-DF2": [10.9, 11.3, 11.6], "r²SCAN+rVV10": [11.8, 12.0, 12.2], "optB88-vdW": [10.0, 10.6, 11.0], "RPBE": [10.1, 10.6, 11.0], "range": [1.8, 1.4, 1.2], "range_without_RPBE": [1.8, 1.4, 1.2]}}, "backward": {"rev-vdW-DF2_zero_point_change_to_the_top_eV": 0.04, "rev-vdW-DF2_prefactor_over_the_top_at_300_°C_per_s": "1.3e+13", "log10_rate_constant_per_s": {"rev-vdW-DF2": [5.4, 6.8, 7.8], "r²SCAN+rVV10": [4.2, 5.8, 6.9], "optB88-vdW": [6.0, 7.3, 8.2], "RPBE": [6.4, 7.6, 8.5], "range": [2.2, 1.8, 1.6], "range_without_RPBE": [1.8, 1.5, 1.3]}}}, "in_rev-vdW-DF2": {"apart": {"CH2CHCH2*": "C to 1 Ir (×3)", "CH2CHCH*": "C to 2 Ir (×2); C to 1 Ir; H to 1 Ir", "H*": "H to 2 Ir"}, "along_the_path": {"before": {"eV_against_the_top_on_the_structures_mesh": -0.21, "parting_C1–H3_Å": 1.13, "bonded": "C to 2 Ir; C to 1 Ir (×2)"}, "top": {"eV_against_the_top_on_the_structures_mesh": 0.0, "parting_C1–H3_Å": 1.51, "bonded": "C to 2 Ir; H to 1 Ir; C to 1 Ir (×2)"}, "after": {"eV_against_the_top_on_the_structures_mesh": -0.59, "parting_C1–H3_Å": 2.78, "bonded": "C to 2 Ir; H to 2 Ir; C to 1 Ir (×2)"}}, "at_the_top": {"bonds_to_the_slab_Å": {"C1–Ir(s)": [2.13, 2.13], "H3–Ir(s)": [1.66], "C4–Ir(s)": [2.24], "C6–Ir(s)": [2.12]}, "own_bonds_Å": {"C1–H2": 1.09, "C1–C4": 1.44, "C4–H5": 1.1, "C4–C6": 1.47, "C6–H7": 1.1, "C6–H8": 1.1}, "bader_charge_e": -0.17, "bader_charges_e": {"C1": -0.23, "H2": 0.07, "H3": 0.03, "C4": -0.06, "H5": 0.06, "C6": -0.11, "H7": 0.05, "H8": 0.03}, "work_function_eV": {"clean": 5.81, "with_it": 5.13}, "d_band_centre_of_the_bonded_atoms_when_clean_eV": -2.02, "largest_move_of_a_slab_atom_Å": 0.19, "wavenumbers_cm-1": "772i 110 165 293 363 413 493 521 579 691 830 911 937 1017 1052 1165 1207 1352 1384 1912 2887 3007 3022 3043", "structure_Å": "C1 0.00 0.00 1.71; H2 -0.95 0.02 2.25; H3 0.49 1.42 1.79; C4 0.97 -0.97 2.14; H5 0.59 -1.73 2.82; C6 2.44 -0.84 2.07; H7 2.96 -1.58 2.69; H8 2.81 0.18 2.29; Ir(s) 0.12 -1.42 0.11; Ir(s) 0.16 1.47 0.17; Ir(s) 2.88 -1.32 0.05"}}, "run_times": ["a search for a fragment's poses with the learned potential PET-MAD (88 atoms): 517 s on 16 vCPUs (AMD EPYC).", "a search for a step's saddles with the learned potential PET-MAD (88 atoms): 1,294 s on 16 vCPUs (Intel Xeon).", "rev-vdW-DF2 search for a saddle and its ends in our DFT code, with the learned potential PET-MAD choosing the steps, 2 runs (88 atoms): 954 to 1,546 s each on 16 vCPUs (Intel Xeon).", "rev-vdW-DF2 relaxation of a slab in our DFT code (80 atoms): 58 s on 16 vCPUs (Intel Xeon).", "rev-vdW-DF2 single point on a slab in our DFT code, with a search for lower electronic states, 3 runs (80 to 88 atoms): 42 to 414 s each on 16 vCPUs (AMD EPYC).", "r²SCAN+rVV10 single point on a slab in our DFT code, with a search for lower electronic states, 2 runs (80 to 88 atoms): 184 to 653 s each on 16 vCPUs (AMD EPYC, Intel Xeon).", "optB88-vdW single point on a slab in our DFT code, with a search for lower electronic states, 2 runs (80 to 88 atoms): 79 to 99 s each on 16 vCPUs (AMD EPYC, Intel Xeon).", "RPBE single point on a slab in our DFT code, with a search for lower electronic states, 2 runs (80 to 88 atoms): 52 to 84 s each on 16 vCPUs (AMD EPYC, Intel Xeon).", "searches for saddles and their ends with a learned potential, and not DFT (88 atoms): 17 s on one shared H100.", "rev-vdW-DF2 force constants of an adsorbate by finite differences in our DFT code, 2 runs (88 atoms): 463 to 1,049 s each on 16 vCPUs (AMD EPYC, Intel Xeon)."]}